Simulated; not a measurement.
{"formula": "Sr2Ru2BP2", "space_group": "C2/m", "property": "optical response and colour of a metal", "method": {"name": "r²SCAN", "program": "dft", "known_error": "In our tests on 21 metals, its reflectance near 633 nm missed the measured one by 4 percentage points in the median, but by 19 to 28 in copper, TiN and AuAl₂, and in an earlier test by 38 in VN."}, "notes": ["The spectrum is that of independent particles, without local fields or spin–orbit coupling. The free electrons' damping isn't calculated, but taken as 0.1 eV. The transitions between bands are smeared by 0.1 eV, and their lifetimes, which would smooth peaks and dips, are left out.", "A reflectance is a flat surface's at normal incidence, and the colour is that of its mirror reflection in daylight. They and ε are means over polarisations. The film is free-standing and has that mean ε, and the sunlight is AM1.5G. The sphere is far smaller than the wavelength, and a value for a range is a mean over photon energy. The dip is the lowest clear local minimum from 390 to 750 nm, and its place is only rough.", "The lowest plasmon is taken as the first energy at which ε₁ rises through zero with an ε₂ under 2, or under 5 if that zero is sharp. The strongest peak of energy loss can lie far higher. Over 8 eV ε₁ often grazes zero, so the plasmon can be many eV wide, and another zero could have counted. Its energy hasn't been tested against measurement."], "values": {"unscreened_plasma_energy_of_free_electrons_eV": 3.4, "least_unscreened_plasma_energy_over_polarisations_eV": 1.51, "polarisation_of_plasmon_and_onset": "in the direction in which the crystal conducts best", "lowest_plasmon_eV": 15.72, "interband_onset_eV": null, "reflectance_percent": {"450 nm": 39, "550 nm": 35, "633 nm": 36, "650 nm": 35}, "permittivity_at_633_nm": {"ε1": 7.3, "ε2": 10}, "dip_in_reflectance": {"wavelength_nm": 670, "reflectance_percent": 34}, "interband_ε2": {"0.5 eV": 15, "0.75 eV": 12, "1 eV": 12, "1.25 eV": 13, "1.5 eV": 13, "2 eV": 11, "3 eV": 9.6, "5 eV": 6.2}, "colour_CIELAB": {"L*": 67, "a*": 2, "b*": -4, "C*": 4}, "sunlight_absorbed_by_an_opaque_piece_percent": 57, "daylight_through_a_10_nm_film_percent": 38, "width_of_hyperbolic_range_eV": 0.33, "absorption_of_a_small_sphere_in_water_um2_per_um3": {"400 to 700 nm": 15, "700 to 1350 nm": 8.8}, "mean_interband_ε2_from_800_to_2500_nm": 13}, "structure": {"cell": {"a": 11.311, "b": 4.073, "c": 7.237, "beta": 124.82}, "sites": [["Sr", "4i", 0.437, 0, 0.6771], ["Ru", "4i", 0.1949, 0, 0.0756], ["B", "2a", 0, 0, 0], ["P", "4i", 0.1967, 0, 0.7542]], "relaxed_in": "r²SCAN", "starting_structure": "a calculated one from the Alexandria database"}, "ground_state": {"method": "r²SCAN", "program": "dft", "energy_above_hull_meV_per_atom": 52, "magnetic_order": "none"}, "notes_on_the_results": {"notes": ["The free electrons' plasma energy is 3.40 eV (5.1 along b, 2.5 at 15° from a and 1.5 at 20° from c). The plasmon is given for light polarised in the direction in which the crystal conducts best. That polarisation's ε₁ first rises through zero at 1.32 eV, but with an ε₂ of 14 that is too damped to count as a plasmon. The lowest zero that is sharp, or has little loss, is the plasmon at 15.72 eV.", "Up to 8 eV, the mean ε₂ of the transitions between bands has a local peak of 12 at 2.6 eV. For light polarised in the direction in which the crystal conducts best, the ε₂ of the transitions between bands is already over 1 at 0.3 eV, the lowest energy that is looked at, so no onset is given. A clear window, in which it stays under 1 just above the plasmon, is looked for only where the plasmon lies under 5 eV.", "At 633 nm, by axis, ε is 1.5 + 9.5i along b, 5.5 + 5.4i nearly perpendicular to the ab plane and 15 + 16i at 4° from a. Depending on the polarisation, the reflectance runs from 25 to 46%, a contrast of 20 points by the unrounded values.", "The absorption of a small sphere of it in water has no strong, clear peak between 0.5 and 5 eV, but rises to 60 μm² per μm³ by 5 eV. The sphere's plasmon needs ε₁ near −3.5 and a small ε₂.", "From 0.62 eV to 0.95 eV the crystal is hyperbolic: ε₁ is negative for one polarisation and positive for another, and in both larger in size than ε₂. The loss matters least at 0.80 eV, where ε is −24 + 12i along b and 15 + 7.8i at 23° from c. Its lower end is set by the positive ε₁, and just beyond it ε is 7.0 + 7.6i at 14° from c. Its upper end is set by the negative ε₁, and just beyond it ε is −11 + 11i along b."]}, "run_times": {"this_property": ["r²SCAN single point with independent-particle optics (7 atoms, 450 k-points, 94 bands, k·p interpolation between the k-points): 3.7 min on 4 vCPUs (Intel Xeon)."]}}